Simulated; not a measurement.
{"molecule": "ZrHCl", "what": "How chlorohydridozirconium ionises, takes up an electron and breaks into ions, in the gas", "formula": "HClZr", "about": "Each species is calculated as one molecule in vacuum, in its lowest form found. Molecules are chosen to fill series, and some have never been made.", "series": ["The ions of MHCl, in the gas", "The ions of ZrClX, in the gas", "The ions of ZrHX, in the gas", "The ions of ZrHₙCl, in the gas", "The ions of ZrH₂₋ₙClₙ, in the gas", "The ions of ZrHClₙ, in the gas", "Ions by the loss of H from MHCl, in the gas", "Ions by the loss of X from ZrClX, in the gas", "Ions by the loss of H from ZrHX, in the gas", "Ions by the loss of H from ZrHₙCl, in the gas", "Ions by the loss of H from ZrHClₙ, in the gas", "Ions by the loss of Cl from MHCl, in the gas", "Ions by the loss of Cl from ZrClX, in the gas", "Ions by the loss of X from ZrHX, in the gas", "Ions by the loss of Cl from ZrHₙCl, in the gas", "Ions by the loss of Cl from ZrHClₙ, in the gas"], "method": {"program": "PySCF 2.15.1, with density fitting. Our own code converges most of its orbitals, by direct minimisation, moves the atoms, and does some of its sums in a faster order.", "structures": "Relaxed in ωB97X-D3(BJ) and def2-TZVP (def2-SVP on C and H past 12 atoms), with core potentials beyond Kr, and with diffuse s and p functions for an anion. Differences of its forces gave the harmonic vibrations. Hirshfeld's charges and spins rest on spherical, spin-restricted Hartree–Fock atoms in their ground configurations, with fractional fillings.", "search": "A neutral's shapes, conformers and spins were searched with the learned potential OrbMol-v2, and then with DFT. Each ion was relaxed in its likely spins, first in def2-SVP, from the neutral's structure, from forms that the potential proposed and, with up to 8 atoms, from stretched and bent ones. It's the lowest form that any start reached, even if its bonds changed. Other isomers weren't searched for, and may lie lower.", "energies": "Differences of single points on those structures, with all electrons and scalar relativity (X2C), in x2c-TZVPPall with diffuse s, p and d functions (on H, x2c-TZVPall with a diffuse s). Each electronic state is the lowest found in ωB97X-D3(BJ), and the other methods start from it. Open shells are unrestricted, and so is a singlet where that was found to lower it. The main method is ωB97M-V, whose VV10 term is added after convergence, and B2GP-PLYP is a double hybrid. Each species has the spin that is lowest in ωB97M-V, unless all three other functionals put another lower. PBE0, and r²SCAN more so, tend to spread a hole or an extra electron too widely, which makes such ions too stable. An anion counts only if it holds its electron, in ωB97M-V and at its own structure, since the energy of one that doesn't depends on the basis.", "CCSD(T)": "On BHandHLYP's determinant of the same state, in x2c-QZVPPall with diffuse s to f functions (on H, x2c-TZVPPall with diffuse s and p). The empty orbitals are cut to the natural ones with fillings over about 10⁻⁴, and MP2 adds the rest. The valence is correlated, with the outer core of groups 1 to 12 and the filled d shell of groups 13 and 14. It isn't extrapolated to a complete basis.", "shared_terms": "Every method's value includes the same spin–orbit shift, from two-component X2C with Boettger's screening, in a split-valence basis, with 30% exact and 70% non-collinear Slater exchange, whose spin part is scaled where a transition metal's spin would otherwise change. In tests that scaling itself lowered a state by up to 0.14 eV (2% of an ionisation energy), and which states had it isn't recorded. The shift can also miss much of a degenerate level's lowering, which matters most in small radicals of heavy metals. Adiabatic values and thresholds are for 0 K, with the same unscaled zero-point energies. Vertical ones have none. An affinity is positive where the anion lies below the neutral.", "neutrals_whose_search_was_refined_in_PBE0-D3(BJ)_in_dft": ["ZrCl", "ZrH"]}, "checks_against_measurements": ["On 24 measured vertical ionisation energies of transition metals' compounds (d⁰ and d¹⁰ halides and oxides, metallocenes and two carbonyls), ωB97M-V is off by a mean of 0.22 eV (2.3%), which passes the limit of 5% that was set beforehand, as do its trends. It had no case like this one, so this counts as unchecked.", "On 23 measured adiabatic ionisation energies of transition metals' compounds (small oxides, carbonyls, Cp compounds and three monofluorides), ωB97M-V is off by a mean of 0.22 eV (2.9%), which passes the limit of 5% that was set beforehand, as do its trends. It had no case like this one, so this counts as unchecked.", "On 36 measured adiabatic electron affinities of transition metals' compounds (mostly oxides and carbonyls, with only two halides), ωB97M-V is off by a mean of 0.20 eV (9.8%), which passes the limit of 12% that was set beforehand, as do its trends. It had no case like this one, so this counts as unchecked.", "On 14 measured vertical detachment energies (two thirds of them of metal halides' closed-shell anions), ωB97M-V is off by a mean of 0.13 eV (2.7%), but that is too few to judge. It gave no value for 1 more. Its mean signed error is -2.0%, and its largest is 0.22 eV. Its differences between related molecules are 17% off, and 5 of the 5 that are clearly not zero have the right sign. The other methods' mean errors are PBE0-D3(BJ) 11.1% on 14, r²SCAN-D4 15.0% on 14, B2GP-PLYP-D3(BJ) 5.4% on 14, CCSD(T) 1.2% on 14.", "On 16 measured thresholds of dissociative ionisation (of halomethanes, three hydrides and three carbonyls), ωB97M-V is off by a mean of 0.25 eV (2.1%), which passes the limit of 3% that was set beforehand, as do its trends. It had no case like this one, so this counts as unchecked.", "Vertical affinities and the other thresholds have no check of their own."], "check_of_the_search": "120 of these molecules, of up to 25 atoms, were drawn at random and calculated again from other starts, with twice the search. Of 63 main-group ones, 59 kept their ionisation energies and adiabatic affinity within 0.05 eV (about 0.5% of an ionisation energy), and in 1 a value changed by over 0.2 eV or only one search found the ion. Of 57 with a transition metal, 54 kept their ionisation energies and adiabatic affinity within 0.05 eV (about 0.5% of an ionisation energy), and in none a value changed by over 0.2 eV or only one search found the ion.", "check_in_a_second_code": "Psi4 1.11 repeated ωB97M-V's single points for 56 small molecules drawn at random, from its own first guess and with no search for the electronic state. Of 99 adiabatic ionisation energies and affinities, 88 agree within 0.02 eV (about 0.2% of an ionisation energy, or 1% of an affinity), and 9 differ by over 0.1 eV. In 8 of those Psi4's total energies are the higher, as they would be if it stopped in a higher state. The median difference is 0.3 meV. ", "doubts": ["Some of these results are doubtful; see the notes after them."], "ionisation": {"vertical_ionisation_energy": {"eV": {"ωB97M-V": 7.17, "PBE0-D3(BJ)": 7.3, "r²SCAN-D4": 7.36, "B2GP-PLYP-D3(BJ)": 7.25, "CCSD(T)": 7.27}, "agreement": "They agree on its sign, and span 0.19 eV (3% of ωB97M-V's).", "of_which_eV": {"spin–orbit": 0.0}}, "adiabatic_ionisation_energy": {"eV": {"ωB97M-V": 7.01, "PBE0-D3(BJ)": 7.08, "r²SCAN-D4": 7.1, "B2GP-PLYP-D3(BJ)": 7.02, "CCSD(T)": 7.02}, "agreement": "They agree on its sign, and span 0.09 eV (1% of ωB97M-V's).", "of_which_eV": {"zero-point": 0.02, "spin–orbit": 0.0}}, "the_ion's_relaxation_from_the_neutral's_structure_in_ωB97M-V_eV": -0.18, "the_orbital_that_is_emptied_in_ωB97M-V": {"percent_on": {"Zr 5s": 48, "Zr 4d": 45, "beyond the free atoms' filled and partly filled shells": 5}, "rms_radius_Å": 1.8, "without_that_electron_it_is_a": "doublet"}}, "attachment": {"vertical_electron_affinity": {"eV": {"ωB97M-V": 0.95, "PBE0-D3(BJ)": 0.86, "r²SCAN-D4": 0.87, "B2GP-PLYP-D3(BJ)": 0.83, "CCSD(T)": 1.07}, "agreement": "They agree on its sign, and span 0.24 eV (25% of ωB97M-V's).", "of_which_eV": {"spin–orbit": 0.02}}, "adiabatic_electron_affinity": {"eV": {"ωB97M-V": 1.12, "PBE0-D3(BJ)": 0.92, "r²SCAN-D4": 0.95, "B2GP-PLYP-D3(BJ)": 1.05, "CCSD(T)": 1.22}, "agreement": "They agree on its sign, and span 0.30 eV (27% of ωB97M-V's).", "of_which_eV": {"zero-point": 0.03, "spin–orbit": 0.02}}, "anion's_vertical_detachment_energy": {"eV": {"ωB97M-V": 1.24, "PBE0-D3(BJ)": 1.09, "r²SCAN-D4": 1.13, "B2GP-PLYP-D3(BJ)": 1.15, "CCSD(T)": 1.3}, "agreement": "They agree on its sign, and span 0.21 eV (17% of ωB97M-V's).", "of_which_eV": {"spin–orbit": 0.02}}, "the_ion's_relaxation_from_the_neutral's_structure_in_ωB97M-V_eV": -0.13, "the_extra_electron's_orbital_in_the_relaxed_anion_in_ωB97M-V": {"percent_on": {"Zr 5s": 57, "Zr 4d": 37, "beyond the free atoms' filled and partly filled shells": 6}, "rms_radius_Å": 2.3, "without_that_electron_it_is_a": "triplet"}}, "breaking": {"a_threshold_is": "The least energy that an electron has to bring, for two parts at rest in their lowest forms. An ion can appear later than that, since no barrier or rate of breaking is calculated, and attachment happens only at the molecule's resonances, which aren't calculated either. A negative threshold means that the step gives out energy. To break a bond into neutrals or an ion pair, an electron usually has to excite the molecule first, which can take several eV more than the energy given. Only the breaks that are listed were calculated, and another, such as one within a ligand or the loss of H2 or HX, may need less.", "breaks": [{"parts": [{"species": "ZrCl", "name": "zirconium monochloride", "spins": {"ZrCl": "quartet", "ZrCl⁺": "triplet", "ZrCl⁻": "triplet"}, "in_ωB97M-V_eV": {"adiabatic ionisation energy": 6.52, "adiabatic electron affinity": 1.13}}, {"species": "H", "name": "hydrogen atom", "spins": {"H": "doublet", "H⁺": "singlet", "H⁻": "singlet"}, "in_ωB97M-V_eV": {"adiabatic ionisation energy": 13.45, "adiabatic electron affinity": 0.76}}], "thresholds": [{"bond dissociation energy at 0 K": "ZrHCl → ZrCl + H", "eV": {"ωB97M-V": 3.13, "PBE0-D3(BJ)": 2.95, "r²SCAN-D4": 2.97, "B2GP-PLYP-D3(BJ)": 3.08, "CCSD(T)": 3.17}, "agreement": "They agree on its sign, and span 0.22 eV (7% of ωB97M-V's).", "of_which_eV": {"zero-point": -0.12, "spin–orbit": 0.0}}, {"dissociative ionisation": "e⁻ + ZrHCl → ZrCl⁺ + H + 2 e⁻", "eV": {"ωB97M-V": 9.65, "PBE0-D3(BJ)": 9.58, "r²SCAN-D4": 9.63, "B2GP-PLYP-D3(BJ)": 9.54, "CCSD(T)": 9.65}, "agreement": "They agree on its sign, and span 0.11 eV (1% of ωB97M-V's).", "of_which_eV": {"zero-point": -0.12, "spin–orbit": 0.0}, "dissociation_energy_of_ZrHCl⁺_into_these_in_ωB97M-V_eV": 2.64}, {"dissociative ionisation": "e⁻ + ZrHCl → ZrCl + H⁺ + 2 e⁻", "eV": {"ωB97M-V": 16.58, "PBE0-D3(BJ)": 16.59, "r²SCAN-D4": 16.57, "B2GP-PLYP-D3(BJ)": 16.65, "CCSD(T)": 16.77}, "agreement": "They agree on its sign, and span 0.20 eV (1% of ωB97M-V's).", "of_which_eV": {"zero-point": -0.12, "spin–orbit": 0.0}, "dissociation_energy_of_ZrHCl⁺_into_these_in_ωB97M-V_eV": 9.57}, {"dissociative attachment": "e⁻ + ZrHCl → ZrCl⁻ + H", "eV": {"ωB97M-V": 2.0, "PBE0-D3(BJ)": 2.01, "r²SCAN-D4": 2.07, "B2GP-PLYP-D3(BJ)": 2.0, "CCSD(T)": 1.88}, "agreement": "They agree on its sign, and span 0.19 eV (9% of ωB97M-V's).", "of_which_eV": {"zero-point": -0.13, "spin–orbit": 0.0}, "dissociation_energy_of_ZrHCl⁻_into_these_in_ωB97M-V_eV": 3.12}, {"dissociative attachment": "e⁻ + ZrHCl → ZrCl + H⁻", "eV": {"ωB97M-V": 2.37, "PBE0-D3(BJ)": 2.37, "r²SCAN-D4": 2.29, "B2GP-PLYP-D3(BJ)": 2.57, "CCSD(T)": 2.45}, "agreement": "They agree on its sign, and span 0.28 eV (12% of ωB97M-V's).", "of_which_eV": {"zero-point": -0.12, "spin–orbit": 0.0}, "dissociation_energy_of_ZrHCl⁻_into_these_in_ωB97M-V_eV": 3.49}, {"ion pair": "e⁻ + ZrHCl → ZrCl⁺ + H⁻ + e⁻", "eV": {"ωB97M-V": 8.89, "PBE0-D3(BJ)": 8.99, "r²SCAN-D4": 8.96, "B2GP-PLYP-D3(BJ)": 9.03, "CCSD(T)": 8.93}, "agreement": "They agree on its sign, and span 0.14 eV (2% of ωB97M-V's).", "of_which_eV": {"zero-point": -0.12, "spin–orbit": 0.0}}]}, {"parts": [{"species": "ZrH", "name": "zirconium monohydride", "spins": {"ZrH": "quartet", "ZrH⁺": "triplet", "ZrH⁻": "triplet"}, "in_ωB97M-V_eV": {"adiabatic ionisation energy": 6.42, "adiabatic electron affinity": 0.76}}, {"species": "Cl", "name": "chlorine atom", "spins": {"Cl": "doublet", "Cl⁺": "triplet", "Cl⁻": "singlet"}, "in_ωB97M-V_eV": {"adiabatic ionisation energy": 12.99, "adiabatic electron affinity": 3.59}}], "thresholds": [{"bond dissociation energy at 0 K": "ZrHCl → ZrH + Cl", "eV": {"ωB97M-V": 5.27, "PBE0-D3(BJ)": 5.15, "r²SCAN-D4": 5.16, "B2GP-PLYP-D3(BJ)": 5.31, "CCSD(T)": 5.3}, "agreement": "They agree on its sign, and span 0.16 eV (3% of ωB97M-V's).", "of_which_eV": {"zero-point": -0.05, "spin–orbit": -0.04}}, {"dissociative ionisation": "e⁻ + ZrHCl → ZrH⁺ + Cl + 2 e⁻", "eV": {"ωB97M-V": 11.69, "PBE0-D3(BJ)": 11.81, "r²SCAN-D4": 11.97, "B2GP-PLYP-D3(BJ)": 11.82, "CCSD(T)": 11.86}, "agreement": "They agree on its sign, and span 0.28 eV (2% of ωB97M-V's).", "of_which_eV": {"zero-point": -0.04, "spin–orbit": -0.04}, "dissociation_energy_of_ZrHCl⁺_into_these_in_ωB97M-V_eV": 4.68}, {"dissociative ionisation": "e⁻ + ZrHCl → ZrH + Cl⁺ + 2 e⁻", "eV": {"ωB97M-V": 18.26, "PBE0-D3(BJ)": 18.12, "r²SCAN-D4": 18.19, "B2GP-PLYP-D3(BJ)": 18.2, "CCSD(T)": 18.2}, "agreement": "They agree on its sign, and span 0.14 eV (1% of ωB97M-V's).", "of_which_eV": {"zero-point": -0.05, "spin–orbit": -0.01}, "dissociation_energy_of_ZrHCl⁺_into_these_in_ωB97M-V_eV": 11.24}, {"dissociative attachment": "e⁻ + ZrHCl → ZrH⁻ + Cl", "eV": {"ωB97M-V": 4.51, "PBE0-D3(BJ)": 4.53, "r²SCAN-D4": 4.56, "B2GP-PLYP-D3(BJ)": 4.62, "CCSD(T)": 4.36}, "agreement": "They agree on its sign, and span 0.26 eV (6% of ωB97M-V's).", "of_which_eV": {"zero-point": -0.07, "spin–orbit": -0.05}, "dissociation_energy_of_ZrHCl⁻_into_these_in_ωB97M-V_eV": 5.63}, {"dissociative attachment": "e⁻ + ZrHCl → ZrH + Cl⁻", "eV": {"ωB97M-V": 1.68, "PBE0-D3(BJ)": 1.63, "r²SCAN-D4": 1.59, "B2GP-PLYP-D3(BJ)": 1.81, "CCSD(T)": 1.78}, "agreement": "They agree on its sign, and span 0.22 eV (13% of ωB97M-V's).", "of_which_eV": {"zero-point": -0.05, "spin–orbit": 0.0}, "dissociation_energy_of_ZrHCl⁻_into_these_in_ωB97M-V_eV": 2.8}, {"ion pair": "e⁻ + ZrHCl → ZrH⁺ + Cl⁻ + e⁻", "eV": {"ωB97M-V": 8.1, "PBE0-D3(BJ)": 8.29, "r²SCAN-D4": 8.4, "B2GP-PLYP-D3(BJ)": 8.32, "CCSD(T)": 8.34}, "agreement": "They agree on its sign, and span 0.30 eV (4% of ωB97M-V's).", "of_which_eV": {"zero-point": -0.04, "spin–orbit": 0.0}}]}], "notes": ["In ωB97M-V the lowest dissociative ionisation here is e⁻ + ZrHCl → ZrCl⁺ + H + 2 e⁻, at 9.65 eV. It's the lowest in the other methods too.", "In ωB97M-V the lowest dissociative attachment here is e⁻ + ZrHCl → ZrH + Cl⁻, at 1.68 eV. It's the lowest in the other methods too."]}, "structures": [{"species": "ZrHCl", "spin": "triplet", "⟨S²⟩_in_ωB97M-V": 2.0, "spins_relaxed": ["singlet", "triplet"], "electronic_energies_of_other_low_spins_over_this_one_eV": {"singlet": {"ωB97M-V": 0.1, "PBE0-D3(BJ)": 0.16, "r²SCAN-D4": 0.16, "B2GP-PLYP-D3(BJ)": 0.14, "note": "This is a mixture of spins (⟨S²⟩ is 0.86 in ωB97M-V), so the pure singlet's gap may differ much. It's probably about twice as large."}}, "starts_relaxed": {"by the learned potential": 18, "by DFT": 10}, "in_ωB97X-D3(BJ)": {"parts": [{"part": "Zr", "count": 1, "Hirshfeld_charge_e": 0.45, "Hirshfeld_spin": 1.95}, {"part": "H", "count": 1, "distances_Å": {"Zr–H": 1.874}, "Hirshfeld_charge_e": -0.21, "Hirshfeld_spin": 0.01}, {"part": "Cl", "count": 1, "distances_Å": {"Zr–Cl": 2.346}, "Hirshfeld_charge_e": -0.24, "Hirshfeld_spin": 0.04}], "angles_degrees": {"Cl–Zr–H": [126]}, "zero_point_energy_eV": 0.147, "harmonic_wavenumbers_cm⁻¹": "326 407 1636", "atoms_Å": "Zr 0.000 0.000 0.000; H -0.455 -1.817 0.059; Cl 1.857 0.997 1.029"}}, {"species": "ZrHCl⁺", "spin": "doublet", "⟨S²⟩_in_ωB97M-V": 0.75, "spins_relaxed": ["doublet", "quartet"], "starts_relaxed": {"by the learned potential": 40, "by DFT": 10}, "in_ωB97X-D3(BJ)": {"parts": [{"part": "Zr", "count": 1, "Hirshfeld_charge_e": 1.12, "Hirshfeld_spin": 0.99}, {"part": "H", "count": 1, "distances_Å": {"Zr–H": 1.797}, "Hirshfeld_charge_e": -0.11, "Hirshfeld_spin": 0.0}, {"part": "Cl", "count": 1, "distances_Å": {"Zr–Cl": 2.234}, "Hirshfeld_charge_e": -0.02, "Hirshfeld_spin": 0.01}], "angles_degrees": {"Cl–Zr–H": [104]}, "zero_point_energy_eV": 0.167, "harmonic_wavenumbers_cm⁻¹": "353 499 1839", "atoms_Å": "Zr 0.000 0.000 0.000; H -0.210 -1.781 0.126; Cl 1.883 0.418 1.127"}}, {"species": "ZrHCl⁻", "spin": "doublet", "⟨S²⟩_in_ωB97M-V": 0.76, "spins_relaxed": ["doublet", "quartet"], "electronic_energies_of_other_low_spins_over_this_one_eV": {"quartet": {"ωB97M-V": 0.28, "PBE0-D3(BJ)": 0.01, "r²SCAN-D4": 0.0, "B2GP-PLYP-D3(BJ)": 0.29}}, "starts_relaxed": {"by the learned potential": 40, "by DFT": 16}, "in_ωB97X-D3(BJ)": {"parts": [{"part": "Zr", "count": 1, "Hirshfeld_charge_e": -0.33, "Hirshfeld_spin": 0.99}, {"part": "H", "count": 1, "distances_Å": {"Zr–H": 1.943}, "Hirshfeld_charge_e": -0.28, "Hirshfeld_spin": 0.0}, {"part": "Cl", "count": 1, "distances_Å": {"Zr–Cl": 2.432}, "Hirshfeld_charge_e": -0.39, "Hirshfeld_spin": 0.01}], "angles_degrees": {"Cl–Zr–H": [153]}, "zero_point_energy_eV": 0.118, "harmonic_wavenumbers_cm⁻¹": "168 324 1418", "atoms_Å": "Zr 0.000 0.000 0.000; H -0.827 -1.751 -0.165; Cl 1.730 1.514 0.795"}}], "notes_on_the_results": {"doubts": ["The doublet of ZrCl lies too close to its quartet to be sure of its spin.", "In the reference determinant of B2GP-PLYP-D3(BJ), ZrCl⁻ is a mixture of spins (⟨S²⟩ is 2.22, against 2.00 for a pure triplet), which makes B2GP-PLYP-D3(BJ) less sure.", "The doublet of ZrH lies too close to its quartet to be sure of its spin.", "In the reference determinant of B2GP-PLYP-D3(BJ), ZrH⁻ is a mixture of spins (⟨S²⟩ is 2.27, against 2.00 for a pure triplet), which makes B2GP-PLYP-D3(BJ) less sure.", "In the reference determinant of CCSD(T), ZrHCl⁻ at the neutral's structure is a mixture of spins (⟨S²⟩ is 1.03, against 0.75 for a pure doublet), which makes CCSD(T) and B2GP-PLYP-D3(BJ) less sure."]}, "run_times": ["search over shapes, conformers and spins, with the learned potential OrbMol-v2 (3 atoms): 9 s on 4 vCPUs (AMD EPYC).", "ωB97X-D3(BJ) relaxations of a neutral species, with its vibrations, and its single points in four functionals and with spin–orbit coupling, and its ions at that structure, its Hartree–Fock orbitals and its dipole in small fields, in PySCF, 5 runs (1 to 3 atoms): 6 to 316 s each on 4 vCPUs (AMD EPYC).", "CCSD(T) in a quadruple-zeta basis, in PySCF, 15 runs (1 to 3 atoms): 4 to 272 s each on 4 vCPUs (AMD EPYC, Intel Xeon).", "search over the ions' shapes, conformers and spins, with the learned potential OrbMol-v2 (3 atoms): 23 s on 4 vCPUs (AMD EPYC).", "ωB97X-D3(BJ) relaxations of a cation, with its vibrations, and its single points in four functionals and with spin–orbit coupling, in PySCF, 5 runs (1 to 3 atoms): 4 to 158 s each on 4 vCPUs (AMD EPYC, Intel Xeon).", "ωB97X-D3(BJ) relaxations of an anion, with its vibrations, and its single points in four functionals and with spin–orbit coupling, in PySCF, 5 runs (1 to 3 atoms): 4 to 375 s each on 4 vCPUs (AMD EPYC, Intel Xeon)."]}